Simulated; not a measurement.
{"formula": "YNiO3", "space_group": "Pnma", "property": "shifts of the vibrations at Γ with pressure", "method": {"name": "harmonic modes at Γ, from force constants by displacements in r²SCAN+U, in cells with 2% less and more volume, with the shape and atoms relaxed, in the same magnetic order", "program": "The DFT code, with our own scripts for the modes and their slopes", "known_error": "In our only test on a metal, Sb, the slope was nearly twice the measured one, while in 14 insulators without moments, half of 62 measured slopes, all under 10 cm⁻¹ per GPa, were met within 0.4."}, "notes": ["A Grüneisen parameter is −d ln ν/d ln V, and a slope is that times the frequency over the bulk modulus, both at zero pressure and 0 K.", "A line whose frequency is imaginary or zero is given no shift.", "In our tests, two codes' Grüneisen parameters differed by up to 0.15 for lines above 170 cm⁻¹, and mostly by up to 0.4 for those from 90 to 150, and none under 90 was compared. For a line near 90 cm⁻¹ that pressure softens fast, they were −5.9 and −4.4.", "A negative frequency is an imaginary one.", "The k-points can move a metal's low modes far: in our tests a denser mesh raised one by half in one metal, and made a large imaginary one real in another.", "The remaining notes are on the crystal's structure and ground state.", "r²SCAN+U can choose the wrong magnetic order, or give one to a crystal that really has none."], "caution": "Some of these results are doubtful; see the notes after them.", "structure": {"cell": {"a": 5.532, "b": 7.405, "c": 5.182}, "sites": [["Y", "4c", 0.0742, 0.25, 0.4807], ["Ni", "4a", 0, 0, 0], ["O", "4c", 0.4717, 0.25, 0.5997], ["O", "8d", 0.1953, 0.5501, 0.6966]], "relaxed_in": "r²SCAN+U (U = 2.4 eV on Ni)", "starting_structure": "a calculated one from the Materials Project"}, "values": {"highest_mode_slope_cm-1_per_GPa": null, "highest_mode_gruneisen_parameter": null, "least_gruneisen_parameter_of_modes_from_50_cm-1": null, "modes": [{"frequency_cm-1": -270, "symmetry": "B3g", "allowed_in": "Raman", "gruneisen_parameter": null, "slope_cm-1_per_GPa": null, "kinetic_energy_and_motion": "O 100%; stretches Ni–O"}, {"frequency_cm-1": 114, "symmetry": "Au", "allowed_in": "neither Raman nor infrared", "gruneisen_parameter": null, "slope_cm-1_per_GPa": null, "kinetic_energy_and_motion": "Y 73%"}, {"frequency_cm-1": 131, "symmetry": "B2g", "allowed_in": "Raman", "gruneisen_parameter": null, "slope_cm-1_per_GPa": null, "kinetic_energy_and_motion": "Y 87%"}, {"frequency_cm-1": 141, "symmetry": "Ag", "allowed_in": "Raman", "gruneisen_parameter": null, "slope_cm-1_per_GPa": null, "kinetic_energy_and_motion": "Y 90%"}, {"frequency_cm-1": 155, "symmetry": "B3u", "allowed_in": "infrared", "gruneisen_parameter": null, "slope_cm-1_per_GPa": null, "kinetic_energy_and_motion": "Y 74%, Ni 19%"}, {"frequency_cm-1": 171, "symmetry": "B1u", "allowed_in": "infrared", "gruneisen_parameter": null, "slope_cm-1_per_GPa": null, "kinetic_energy_and_motion": "Y 69%, Ni 23%"}, {"frequency_cm-1": 176, "symmetry": "B1g", "allowed_in": "Raman", "gruneisen_parameter": null, "slope_cm-1_per_GPa": null, "kinetic_energy_and_motion": "Y 69%, O 31%"}, {"frequency_cm-1": 181, "symmetry": "B3g", "allowed_in": "Raman", "gruneisen_parameter": null, "slope_cm-1_per_GPa": null, "kinetic_energy_and_motion": "Y 95%"}, {"frequency_cm-1": 185, "symmetry": "Ag", "allowed_in": "Raman", "gruneisen_parameter": null, "slope_cm-1_per_GPa": null, "kinetic_energy_and_motion": "Y 89%"}, {"frequency_cm-1": 193, "symmetry": "Au", "allowed_in": "neither Raman nor infrared", "gruneisen_parameter": null, "slope_cm-1_per_GPa": null, "kinetic_energy_and_motion": "Ni 49%, O 28%, Y 23%"}, {"frequency_cm-1": 195, "symmetry": "B2u", "allowed_in": "infrared", "gruneisen_parameter": null, "slope_cm-1_per_GPa": null, "kinetic_energy_and_motion": "Ni 67%, O 33%"}, {"frequency_cm-1": 203, "symmetry": "B2u", "allowed_in": "infrared", "gruneisen_parameter": null, "slope_cm-1_per_GPa": null, "kinetic_energy_and_motion": "Y 51%, Ni 30%, O 19%"}, {"frequency_cm-1": 204, "symmetry": "B1u", "allowed_in": "infrared", "gruneisen_parameter": null, "slope_cm-1_per_GPa": null, "kinetic_energy_and_motion": "Y 52%, Ni 29%, O 19%"}, {"frequency_cm-1": 207, "symmetry": "B2g", "allowed_in": "Raman", "gruneisen_parameter": null, "slope_cm-1_per_GPa": null, "kinetic_energy_and_motion": "Y 74%, O 26%"}, {"frequency_cm-1": 229, "symmetry": "B3u", "allowed_in": "infrared", "gruneisen_parameter": null, "slope_cm-1_per_GPa": null, "kinetic_energy_and_motion": "Y 48%, Ni 43%"}, {"frequency_cm-1": 233, "symmetry": "Au", "allowed_in": "neither Raman nor infrared", "gruneisen_parameter": null, "slope_cm-1_per_GPa": null, "kinetic_energy_and_motion": "Ni 83%, O 16%"}, {"frequency_cm-1": 244, "symmetry": "B2g", "allowed_in": "Raman", "gruneisen_parameter": null, "slope_cm-1_per_GPa": null, "kinetic_energy_and_motion": "O 69%, Y 31%; stretches Ni–O"}, {"frequency_cm-1": 267, "symmetry": "B1g", "allowed_in": "Raman", "gruneisen_parameter": null, "slope_cm-1_per_GPa": null, "kinetic_energy_and_motion": "O 77%, Y 23%"}, {"frequency_cm-1": 283, "symmetry": "B3u", "allowed_in": "infrared", "gruneisen_parameter": null, "slope_cm-1_per_GPa": null, "kinetic_energy_and_motion": "Ni 71%, O 27%"}, {"frequency_cm-1": 285, "symmetry": "Ag", "allowed_in": "Raman", "gruneisen_parameter": null, "slope_cm-1_per_GPa": null, "kinetic_energy_and_motion": "O 91%"}, {"frequency_cm-1": 295, "symmetry": "B1u", "allowed_in": "infrared", "gruneisen_parameter": null, "slope_cm-1_per_GPa": null, "kinetic_energy_and_motion": "Ni 83%"}, {"frequency_cm-1": 301, "symmetry": "Au", "allowed_in": "neither Raman nor infrared", "gruneisen_parameter": null, "slope_cm-1_per_GPa": null, "kinetic_energy_and_motion": "O 81%, Ni 19%"}, {"frequency_cm-1": 309, "symmetry": "B3u", "allowed_in": "infrared", "gruneisen_parameter": null, "slope_cm-1_per_GPa": null, "kinetic_energy_and_motion": "Ni 44%, O 34%, Y 22%"}, {"frequency_cm-1": 312, "symmetry": "Au", "allowed_in": "neither Raman nor infrared", "gruneisen_parameter": null, "slope_cm-1_per_GPa": null, "kinetic_energy_and_motion": "Ni 85%"}, {"frequency_cm-1": 312, "symmetry": "Ag", "allowed_in": "Raman", "gruneisen_parameter": null, "slope_cm-1_per_GPa": null, "kinetic_energy_and_motion": "O 95%; stretches Ni–O"}, {"frequency_cm-1": 313, "symmetry": "B1g", "allowed_in": "Raman", "gruneisen_parameter": null, "slope_cm-1_per_GPa": null, "kinetic_energy_and_motion": "O 100%; stretches Ni–O"}, {"frequency_cm-1": 315, "symmetry": "B2g", "allowed_in": "Raman", "gruneisen_parameter": null, "slope_cm-1_per_GPa": null, "kinetic_energy_and_motion": "O 97%"}, {"frequency_cm-1": 316, "symmetry": "B3g", "allowed_in": "Raman", "gruneisen_parameter": null, "slope_cm-1_per_GPa": null, "kinetic_energy_and_motion": "O 98%; stretches Ni–O"}, {"frequency_cm-1": 318, "symmetry": "B2u", "allowed_in": "infrared", "gruneisen_parameter": null, "slope_cm-1_per_GPa": null, "kinetic_energy_and_motion": "Ni 93%"}, {"frequency_cm-1": 326, "symmetry": "B3g", "allowed_in": "Raman", "gruneisen_parameter": null, "slope_cm-1_per_GPa": null, "kinetic_energy_and_motion": "O 98%"}, {"frequency_cm-1": 328, "symmetry": "B1u", "allowed_in": "infrared", "gruneisen_parameter": null, "slope_cm-1_per_GPa": null, "kinetic_energy_and_motion": "O 77%, Ni 19%"}, {"frequency_cm-1": 338, "symmetry": "B1g", "allowed_in": "Raman", "gruneisen_parameter": null, "slope_cm-1_per_GPa": null, "kinetic_energy_and_motion": "O 96%; stretches Ni–O"}, {"frequency_cm-1": 345, "symmetry": "B2u", "allowed_in": "infrared", "gruneisen_parameter": null, "slope_cm-1_per_GPa": null, "kinetic_energy_and_motion": "O 64%, Ni 35%"}, {"frequency_cm-1": 345, "symmetry": "Ag", "allowed_in": "Raman", "gruneisen_parameter": null, "slope_cm-1_per_GPa": null, "kinetic_energy_and_motion": "O 100%; stretches Ni–O"}, {"frequency_cm-1": 346, "symmetry": "B1u", "allowed_in": "infrared", "gruneisen_parameter": null, "slope_cm-1_per_GPa": null, "kinetic_energy_and_motion": "O 44%, Ni 41%"}, {"frequency_cm-1": 346, "symmetry": "B3u", "allowed_in": "infrared", "gruneisen_parameter": null, "slope_cm-1_per_GPa": null, "kinetic_energy_and_motion": "O 76%, Ni 20%"}, {"frequency_cm-1": 394, "symmetry": "B2g", "allowed_in": "Raman", "gruneisen_parameter": null, "slope_cm-1_per_GPa": null, "kinetic_energy_and_motion": "O 98%"}, {"frequency_cm-1": 400, "symmetry": "B3u", "allowed_in": "infrared", "gruneisen_parameter": null, "slope_cm-1_per_GPa": null, "kinetic_energy_and_motion": "O 66%, Ni 32%"}, {"frequency_cm-1": 408, "symmetry": "Ag", "allowed_in": "Raman", "gruneisen_parameter": null, "slope_cm-1_per_GPa": null, "kinetic_energy_and_motion": "O 94%"}, {"frequency_cm-1": 409, "symmetry": "B1u", "allowed_in": "infrared", "gruneisen_parameter": null, "slope_cm-1_per_GPa": null, "kinetic_energy_and_motion": "O 55%, Ni 44%"}, {"frequency_cm-1": 428, "symmetry": "Au", "allowed_in": "neither Raman nor infrared", "gruneisen_parameter": null, "slope_cm-1_per_GPa": null, "kinetic_energy_and_motion": "O 77%, Ni 20%"}, {"frequency_cm-1": 437, "symmetry": "B1g", "allowed_in": "Raman", "gruneisen_parameter": null, "slope_cm-1_per_GPa": null, "kinetic_energy_and_motion": "O 96%; stretches Ni–O"}, {"frequency_cm-1": 441, "symmetry": "B2u", "allowed_in": "infrared", "gruneisen_parameter": null, "slope_cm-1_per_GPa": null, "kinetic_energy_and_motion": "O 79%, Ni 20%"}, {"frequency_cm-1": 474, "symmetry": "B3g", "allowed_in": "Raman", "gruneisen_parameter": null, "slope_cm-1_per_GPa": null, "kinetic_energy_and_motion": "O 100%"}, {"frequency_cm-1": 478, "symmetry": "B1u", "allowed_in": "infrared", "gruneisen_parameter": null, "slope_cm-1_per_GPa": null, "kinetic_energy_and_motion": "O 79%, Ni 20%"}, {"frequency_cm-1": 491, "symmetry": "B3u", "allowed_in": "infrared", "gruneisen_parameter": null, "slope_cm-1_per_GPa": null, "kinetic_energy_and_motion": "O 84%, Ni 15%"}, {"frequency_cm-1": 491, "symmetry": "B2g", "allowed_in": "Raman", "gruneisen_parameter": null, "slope_cm-1_per_GPa": null, "kinetic_energy_and_motion": "O 98%"}, {"frequency_cm-1": 493, "symmetry": "Ag", "allowed_in": "Raman", "gruneisen_parameter": null, "slope_cm-1_per_GPa": null, "kinetic_energy_and_motion": "O 99%"}, {"frequency_cm-1": 504, "symmetry": "B1u", "allowed_in": "infrared", "gruneisen_parameter": null, "slope_cm-1_per_GPa": null, "kinetic_energy_and_motion": "O 96%"}, {"frequency_cm-1": 528, "symmetry": "B3u", "allowed_in": "infrared", "gruneisen_parameter": null, "slope_cm-1_per_GPa": null, "kinetic_energy_and_motion": "O 84%, Ni 16%; stretches Ni–O"}, {"frequency_cm-1": 528, "symmetry": "B2u", "allowed_in": "infrared", "gruneisen_parameter": null, "slope_cm-1_per_GPa": null, "kinetic_energy_and_motion": "O 88%; stretches Ni–O"}, {"frequency_cm-1": 531, "symmetry": "B2g", "allowed_in": "Raman", "gruneisen_parameter": null, "slope_cm-1_per_GPa": null, "kinetic_energy_and_motion": "O 100%"}, {"frequency_cm-1": 538, "symmetry": "Au", "allowed_in": "neither Raman nor infrared", "gruneisen_parameter": null, "slope_cm-1_per_GPa": null, "kinetic_energy_and_motion": "O 86%; stretches Ni–O"}, {"frequency_cm-1": 545, "symmetry": "B3u", "allowed_in": "infrared", "gruneisen_parameter": null, "slope_cm-1_per_GPa": null, "kinetic_energy_and_motion": "O 89%; stretches Ni–O"}, {"frequency_cm-1": 562, "symmetry": "B1u", "allowed_in": "infrared", "gruneisen_parameter": null, "slope_cm-1_per_GPa": null, "kinetic_energy_and_motion": "O 92%; stretches Ni–O"}, {"frequency_cm-1": 589, "symmetry": "Au", "allowed_in": "neither Raman nor infrared", "gruneisen_parameter": null, "slope_cm-1_per_GPa": null, "kinetic_energy_and_motion": "O 84%, Ni 16%; stretches Ni–O"}, {"frequency_cm-1": 597, "symmetry": "B2u", "allowed_in": "infrared", "gruneisen_parameter": null, "slope_cm-1_per_GPa": null, "kinetic_energy_and_motion": "O 86%; stretches Ni–O"}], "bulk_modulus_GPa": 185, "percent_change_of_axes_for_1_percent_of_volume": {"a": 0.41, "b": 0.28, "c": 0.32}}, "ground_state": {"method": "r²SCAN+U", "program": "dft", "energy_above_hull_meV_per_atom": 0, "magnetic_order": "ferromagnetic"}, "notes_on_the_results": {"notes": ["In frozen waves, with the same functional and other k-points, the mode nearest to the one at 270i cm⁻¹ lies at 232i, so that frequency is doubtful.", "In frozen waves, with the same functional and other k-points, the mode nearest to the one at 244 cm⁻¹ lies at 233, so that frequency is doubtful.", "If it's really a metal, free electrons largely hide the infrared lines.", "An imaginary frequency means that in r²SCAN+U the crystal would distort along that vibration. Moving the atoms along the vibration at 270i cm⁻¹ would lower the space group to P2_1/c.", "No shift counts as a value, since the structure is unstable as calculated.", "Its harmonic spectrum, by frozen waves, has a mode of 232i cm⁻¹ at Γ, so the crystal may distort at 0 K, and all of this is for the undistorted structure. r²SCAN can invent an imaginary mode in a magnetic metal: in our test it gave a stable ferromagnet (hcp Co) a large one, in two programs.", "The remaining notes are on the crystal's structure and ground state.", "The crystal comes out as a metal with its U, which suits insulators: a U favours moments, and an order of charges or orbitals that would open a gap can be missed."]}, "run_times": {"this_property": ["r²SCAN+U relaxation in a fixed cell, 8 runs (20 atoms, 420 k-points, spin-polarised): from 33 s (1 step) to 65 s (4 steps) on 16 vCPUs (AMD EPYC), summing to 6.8 min.", "r²SCAN+U finite-difference Γ-point phonons with their ground state, 3 runs (20 atoms, 420 k-points, spin-polarised): 37 to 45 min each on 16 vCPUs (AMD EPYC), summing to 2.0 h.", "Together these used 34 vCPU-hours."]}}